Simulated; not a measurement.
{"series": "one dangling bond's passivants (at H108, a dangling bond on Si, backed by two Si and one O) in a stack of HfSiO₄ on Si(001), by the passivant", "what_changes": "the passivant", "about": "These values are gathered from the members' own records, and the series may have further members that aren't given here. A pair of members is compared in the methods that have both. The methods disagree on it if two put it in opposite orders, each by more than any stated margin, and it's otherwise too close to tell if one is within that margin. Signs are counted likewise. A percentage is null where the mean size is within the margin. Agreement between methods doesn't show that they're right.", "quantities": [{"quantity": "the energy that passivation takes up, in eV, with atoms exchanged with their elements and the Fermi level at mid-gap in Si", "methods_and_checks": ["Plane-wave PAW DFT, with waves that fade out about a cutoff of 510 eV and end at 561, the one k-point (¼, ¼, ¼) and 0.01 eV of Gaussian smearing. The meta-GGA r²SCAN and the screened hybrid HSE06 each relaxed all the atoms, at a fixed lattice. The learned potential PET-MAD proposed the forms. Each defect is in its lowest held charge, and a group such as OH is whole unless a note says otherwise. A layer's band edges are calculated apart, in the same functional on a k-mesh, and lined up by the potential at its inner atoms. They are the bulk material's, and lack a thin layer's confinement, though a monolayer's are those of the lone sheet. A crystal's have r²SCAN's shift from spin–orbit coupling, which nothing else has, and a glass's lie in the tails of its bands. Against 10 measured activation energies of H₂'s reaction with dangling bonds and of the H's loss, with zero-point terms, HSE06 was 0.35 eV off on average (16% of their size). That missed our marks, but beat predicting no change between like cases. The others' mean misses were: HISS 0.36 eV (17%), r²SCAN 0.39 eV (18%). At the Si and Ge of a channel, its barriers counted from H₂ in the gas were on average 0.33 eV too low (21%), and its energies to free an H atom 0.48 eV too high (18%). Some of the measured barriers count from H₂ dissolved in the oxide, which could move that first error by 0.1 eV (6%) either way. Those are all in Si, SiGe, SiC or SiO₂, and no other material's, passivant's or step's energy was checked. r²SCAN's anharmonic X–H stretches were on average 2.6% from 12 measured ones, some of them on free surfaces. That failed our check, as it did no better between like cases than predicting no change. Against 10 measured levels of dangling bonds at Si and SiC under SiO₂, HSE06 was 0.58 eV off on average (28% of the gap). That failed our check, as it did no better between like cases than predicting no change. On Si its +1/0 levels were on average 0.31 eV too low (28%), and its 0/−1 levels 0.13 eV too high (12%). On SiC those of a C adatom over a second-layer C, which may not be the measured centre, were 2.01 eV too high (62%). Against 46 measured levels of main-group defects in bulk crystals, placed in the middle of such stacks' channels, HSE06 gave a value for 43, and was 0.13 eV off on average (7% of the gap). That missed our marks, but beat predicting no change between like cases. Against 24 measured levels of transition metals placed likewise, HSE06 was 0.18 eV off on average (13% of the gap). That passed our check. Against 9 measured levels in insulators, which are less surely assigned, HSE06 gave a value for 7, and was 0.54 eV off on average (8% of the insulator's calculated gap), mostly too low. That missed our marks, but beat predicting no change between like cases. Against 36 measured valence offsets at insulators, HSE06 was 0.73 eV off on average (36% of their size), mostly too low. That missed our marks, but beat predicting no change between like cases. HSE06's isotropic hyperfine couplings were a median of 22% from 9 measured ones. That missed our marks, but beat predicting no change between like cases."], "members": [{"member": "B in place of the Si", "note": "With the passivant: In HSE06's charge +2 and +1 every held start rebonded, so that the defect left the site at which it was made, or spread into the glass. A level to a charge that stayed includes that rearrangement, which needn't be undone when the carrier returns.", "HSE06": -0.46, "HISS": -0.42, "r²SCAN": -0.34}, {"member": "Cl", "note": "The stack was built round an H atom at this site, so a larger passivant may have less room than one that was there as the insulator grew.", "HSE06": -2.56, "HISS": -2.73, "r²SCAN": -2.71}, {"member": "F", "note": "The stack was built round an H atom at this site, so a larger passivant may have less room than one that was there as the insulator grew.", "HSE06": -5.25, "HISS": -5.51, "r²SCAN": -5.32}, {"member": "H", "HSE06": -1.28, "HISS": -1.36, "r²SCAN": -1.23}, {"member": "OH", "note": "The stack was built round an H atom at this site, so a larger passivant may have less room than one that was there as the insulator grew.", "HSE06": -4.52, "HISS": -4.79, "r²SCAN": -4.57}, {"member": "P in place of the Si", "HSE06": -0.52, "HISS": -0.52, "r²SCAN": -0.42}], "agreement": {"margin": 0.05, "all methods": {"on_each_member's_sign": {"agree": 6, "disagree": 0}, "on_each_pair's_order": {"agree": 15, "disagree": 0}}, "HISS against HSE06": {"on_each_member's_sign": {"agree": 6, "disagree": 0}, "on_each_pair's_order": {"agree": 15, "disagree": 0}, "mean_difference": -0.123, "mean_absolute_difference_as_percent_of_the_mean_size": 5.6, "mean_absolute_difference_in_changes_between_members_as_percent_of_their_mean_size": 6.5}, "r²SCAN against HSE06": {"on_each_member's_sign": {"agree": 6, "disagree": 0}, "on_each_pair's_order": {"agree": 15, "disagree": 0}, "mean_difference": 0.0, "mean_absolute_difference_as_percent_of_the_mean_size": 3.7, "mean_absolute_difference_in_changes_between_members_as_percent_of_their_mean_size": 5.3}}}, {"quantity": "the binding energy against the free atoms or radicals, in eV, with the Fermi level at mid-gap in Si", "methods_and_checks": ["Plane-wave PAW DFT, with waves that fade out about a cutoff of 510 eV and end at 561, the one k-point (¼, ¼, ¼) and 0.01 eV of Gaussian smearing. The meta-GGA r²SCAN and the screened hybrid HSE06 each relaxed all the atoms, at a fixed lattice. The learned potential PET-MAD proposed the forms. Each defect is in its lowest held charge, and a group such as OH is whole unless a note says otherwise. A layer's band edges are calculated apart, in the same functional on a k-mesh, and lined up by the potential at its inner atoms. They are the bulk material's, and lack a thin layer's confinement, though a monolayer's are those of the lone sheet. A crystal's have r²SCAN's shift from spin–orbit coupling, which nothing else has, and a glass's lie in the tails of its bands. Against 10 measured activation energies of H₂'s reaction with dangling bonds and of the H's loss, with zero-point terms, HSE06 was 0.35 eV off on average (16% of their size). That missed our marks, but beat predicting no change between like cases. The others' mean misses were: HISS 0.36 eV (17%), r²SCAN 0.39 eV (18%). At the Si and Ge of a channel, its barriers counted from H₂ in the gas were on average 0.33 eV too low (21%), and its energies to free an H atom 0.48 eV too high (18%). Some of the measured barriers count from H₂ dissolved in the oxide, which could move that first error by 0.1 eV (6%) either way. Those are all in Si, SiGe, SiC or SiO₂, and no other material's, passivant's or step's energy was checked. r²SCAN's anharmonic X–H stretches were on average 2.6% from 12 measured ones, some of them on free surfaces. That failed our check, as it did no better between like cases than predicting no change. Against 10 measured levels of dangling bonds at Si and SiC under SiO₂, HSE06 was 0.58 eV off on average (28% of the gap). That failed our check, as it did no better between like cases than predicting no change. On Si its +1/0 levels were on average 0.31 eV too low (28%), and its 0/−1 levels 0.13 eV too high (12%). On SiC those of a C adatom over a second-layer C, which may not be the measured centre, were 2.01 eV too high (62%). Against 46 measured levels of main-group defects in bulk crystals, placed in the middle of such stacks' channels, HSE06 gave a value for 43, and was 0.13 eV off on average (7% of the gap). That missed our marks, but beat predicting no change between like cases. Against 24 measured levels of transition metals placed likewise, HSE06 was 0.18 eV off on average (13% of the gap). That passed our check. Against 9 measured levels in insulators, which are less surely assigned, HSE06 gave a value for 7, and was 0.54 eV off on average (8% of the insulator's calculated gap), mostly too low. That missed our marks, but beat predicting no change between like cases. Against 36 measured valence offsets at insulators, HSE06 was 0.73 eV off on average (36% of their size), mostly too low. That missed our marks, but beat predicting no change between like cases. HSE06's isotropic hyperfine couplings were a median of 22% from 9 measured ones. That missed our marks, but beat predicting no change between like cases."], "members": [{"member": "Cl", "note": "The stack was built round an H atom at this site, so a larger passivant may have less room than one that was there as the insulator grew.", "HSE06": 3.87, "HISS": 3.93, "r²SCAN": 4.01}, {"member": "F", "note": "The stack was built round an H atom at this site, so a larger passivant may have less room than one that was there as the insulator grew.", "HSE06": 6.03, "HISS": 6.16, "r²SCAN": 6.17}, {"member": "H", "HSE06": 3.54, "HISS": 3.62, "r²SCAN": 3.57}, {"member": "OH", "note": "The stack was built round an H atom at this site, so a larger passivant may have less room than one that was there as the insulator grew.", "HSE06": 4.91, "HISS": 5.02, "r²SCAN": 5.02}], "agreement": {"margin": 0.05, "all methods": {"on_each_member's_sign": {"agree": 4, "disagree": 0}, "on_each_pair's_order": {"agree": 6, "disagree": 0}}, "HISS against HSE06": {"on_each_member's_sign": {"agree": 4, "disagree": 0}, "on_each_pair's_order": {"agree": 6, "disagree": 0}, "mean_difference": 0.095, "mean_absolute_difference_as_percent_of_the_mean_size": 2.1, "mean_absolute_difference_in_changes_between_members_as_percent_of_their_mean_size": 2.8}, "r²SCAN against HSE06": {"on_each_member's_sign": {"agree": 4, "disagree": 0}, "on_each_pair's_order": {"agree": 6, "disagree": 0}, "mean_difference": 0.105, "mean_absolute_difference_as_percent_of_the_mean_size": 2.3, "mean_absolute_difference_in_changes_between_members_as_percent_of_their_mean_size": 4.2}}}]}